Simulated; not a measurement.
{"formula": "Ba2CaAu3Sn4", "space_group": "P-4m2", "property": "orbital make-up of the electronic states", "method": {"name": "r²SCAN, with Löwdin's projections of the states", "program": "our DFT code", "known_error": "In our tests on 61 crystals, our DFT code and VASP agreed within 0.05 eV on a centre and 1 point on a share nine times in ten, but another choice of orbitals often changes a share by 10 to 60% of itself, and typically moves a centre by 0.1 eV, or by 0.3 for an early metal's d and 0.7 for a metal's p."}, "notes": ["Our DFT code projects the states on free atoms' orbitals, made orthogonal by Löwdin's method, and our own script averages over energy, so counts and shares are approximate.", "A shell's centre is the mean energy of the middle 80% of its filled states, over all its element's atoms, and its marks are the means around their 10% and 90% points. Its count includes its share of the bonds, so a formally empty shell has one too.", "Energies are from the Fermi level, and states are counted down to −12 eV, or −17 for Ba 5p, Sn 5s and Sn 5p. A shell may have gaps between its marks, so its centre is a mean and needn't be a level. Weight in a distant band can pull a mark far out, and the centre too.", "Densities of states are of both spins, and are converged to about 5%, except beside narrow peaks and in dips. Those at the Fermi level are averaged over about 0.1 eV, so beside a steep edge they take in its tail.", "The rest of the states lies in shells that aren't named, such as most elements' outer s, or in no orbital, as between the atoms. Most metals' empty p shells aren't projected on, so their neighbours' counts and shares take in part of that weight.", "The empty d shells of Ba and Ca are projected on for the shares, and not for the counts.", "The d shells of Ba and Ca are wide enough to take in part of the neighbours' states, so their weight at the Fermi level can be too high.", "These states are calculated without spin–orbit coupling, which would split Au 5d, Ba 5p and Sn 5p."], "values": {"filled_shells": {"Ba 5p": {"electrons_per_atom": 6.0, "centre_eV": -13.66, "lower_mark_eV": -13.8, "upper_mark_eV": -13.4}, "Au 5d": {"electrons_per_atom": 9.7, "centre_eV": -4.6, "lower_mark_eV": -5.6, "upper_mark_eV": -3.5}, "Sn 5s": {"electrons_per_atom": 1.7, "centre_eV": -7.0, "lower_mark_eV": -9.2, "upper_mark_eV": -2.5}, "Sn 5p": {"electrons_per_atom": 3.3, "centre_eV": -2.17, "lower_mark_eV": -6.0, "upper_mark_eV": -0.3}}, "states_at_the_fermi_level_per_eV_per_atom": 0.43, "mean_states_per_eV_per_atom_in_ranges_from_the_fermi_level": {"−1.5 to 0 eV": 0.61, "−0.3 to 0 eV": 0.52, "0 to 0.3 eV": 0.41, "0 to 1.5 eV": 0.31}, "shares_at_the_fermi_level_percent": {"Sn 5p": 56, "Ba 5d": 16, "Ca 3d": 8, "Au 5d": 8, "Sn 5s": 4, "the rest": 8}, "states_at_the_fermi_level_per_eV_per_atom_of_its_element": {"Ba 5d": 0.33, "Ca 3d": 0.35, "Au 5d": 0.11, "Sn 5s": 0.045, "Sn 5p": 0.6}}, "structure": {"cell": {"a": 4.789, "c": 12.293}, "sites": [["Ba", "2g", 0, 0.5, 0.264], ["Ca", "1a", 0, 0, 0], ["Au", "1b", 0.5, 0.5, 0], ["Au", "2g", 0, 0.5, 0.6236], ["Sn", "1c", 0.5, 0.5, 0.5], ["Sn", "1d", 0, 0, 0.5], ["Sn", "2g", 0, 0.5, 0.8464]], "relaxed_in": "r²SCAN", "starting_structure": "a calculated one from the Alexandria database"}, "ground_state": {"method": "r²SCAN", "program": "our DFT code", "energy_above_hull_meV_per_atom": 107, "magnetic_order": "none"}, "notes_on_the_results": {"notes": ["Within 1.5 eV of the Fermi level the density of states, per eV and atom and averaged over about 0.1 eV, is highest (0.72) at −0.60 eV. It stays above half of that from −1.88 to +0.58 eV, which reaches beyond those 1.5 eV. Within 1.5 eV of the Fermi level it is lowest (0.11) at +0.80 eV."]}, "run_times": {"this_property": ["Our DFT code, r²SCAN single point with density of states, 2 runs (10 atoms, 192 k-points, 1,176-point k-mesh for the density of states): 32 to 73 s each on 16 vCPUs.", "Of these, the runs added for the analysis of the shells (methods run: r²SCAN) used 8.5 vCPU-minutes.", "Of these, the runs added for the analysis of the Fermi level (methods run: r²SCAN) used 19 vCPU-minutes.", "A calculation may also rest on runs that weren't added for it."]}}